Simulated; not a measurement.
{"kind": "a ferroelectric domain wall in a random alloy", "material": "Hf₀.₈₇₅Zr₀.₁₂₅O₂", "phase": "the polar orthorhombic phase (Pca2₁), with its long axis a, its polar and spacer layers of oxygen stacked along b, and its polar axis c. Its non-polar parent is taken as the cubic fluorite", "condition": "on its own relaxed lattice", "wall": "180° wall on (010), with the tetragonal pattern kept and the polar layers in register", "domains": "B is A under the operation (−a,b,−c) about a cation's site of the cubic fluorite. The tetragonal pattern is the oxygen columns' alternating shift along a.", "route": "As the wall moves, each oxygen stays within its own tetrahedron of cations.", "method": "Plane-wave PAW DFT at 0 K, with no applied field and no zero-point energy, in the DFT code, whose builds are named with the runs below. The main method is r²SCAN+rVV10, on whose forces the structures were relaxed. The periodic cell has 216 sites and two walls, and is 45 Å long. It holds one random arrangement (number 1), with the guests spread evenly over the planes, and its lattice is the single domain's, relaxed in the host's shape. The wall's energy is the mean of four walls, from two cells in which the domains have changed places, so that the alloy's local preference for either domain cancels. One wall was then put at four places, 5.0 Å apart, which climbing elastic bands join. The learned potential PET-MAD proposed starts and steps. It relaxed 6 shaken copies of each single domain, 11 of each place of the wall and several starting paths for each band, and DFT tried the lowest. A copy of a single domain in which a row had reversed wasn't counted, though in a rich alloy one can be lower. The values in r²SCAN, PBEsol, LDA and HSE06 are single points on the main method's structures, stretched as each one's lattice of the pure host is, which tend to agree better than separate relaxations would. At this wall the LDA can favour the form halfway through a step, where it usually has no point. So its barriers, which count from a band's ends, can lie far under its highest climbs, as they did by 21 to 69% in three alloys that are rich in Zr. In a rich alloy the pure host's stretch leaves the other methods under stress. The DFT code's energies are on a shifted 2×2×1 k-mesh, at a cutoff of 540 eV (510 in HSE06). Its search for lower electronic states was on for each of those points, which were closed shells, without spin. No mean is given in the LDA.", "numerical_checks": "One arrangement in a small cell is only a sample. Along one series of AlScN the wall's energy strayed from a smooth trend by up to about 20%. Barriers hold only for the cell that is named, since in AlN eight lone defects' effects on one changed by 100% of their mean size, on average, in a cell of twice the area.", "series": ["The 180° wall on (010), with the tetragonal pattern kept and the polar layers in register, moving so that each oxygen stays within its own tetrahedron of cations, in HfO₂ alloyed with Zr, in arrangement 1, changing the share of its Hf that is replaced", "The 180° wall on (010), with the tetragonal pattern kept and the polar layers in register, moving so that each oxygen stays within its own tetrahedron of cations, in HfO₂ with about 12% of its Hf replaced, in arrangement 1, changing the guests"], "lab_check": "No measured wall energy, barrier or binding energy was found for HfO₂ or ZrO₂, so these values are unchecked. Of the first twelve 180° walls calculated in Hf₀.₅Zr₀.₅O₂, the main method's lowest is the one that is locally Pbca, which is the one that has been imaged (PMC8814215). That is a weak test, since earlier calculations agree. A preprint's line scans find more La at two of HfO₂'s walls than in the domains (arXiv:2603.15041), and our mark, set beforehand, was that La paired with a vacancy binds by over 0.05 eV at more than half of the walls. It does so at four of the six that were calculated, one of them by only 0.07 eV, and the other two give no binding, since the vacancy hops. That too is weak, as it tests only a sign, and our rule for telling a hop was settled after those runs.", "wall_energy_mJ_per_m2": {"r²SCAN+rVV10": 408, "r²SCAN": 375, "PBEsol": 383, "LDA": 429, "HSE06": 361}, "mean_barrier_of_the_three_steps_in_both_directions_mJ_per_m2": {"r²SCAN+rVV10": 70, "r²SCAN": 74, "PBEsol": 63, "HSE06": 68}, "agreement": "The methods agree on the sign of the wall's energy, and span 16% of the largest value. The methods agree on the sign of the mean barrier to one step of the wall, and span 15% of the largest value.", "frame": "The wall lies in the xy plane, with the domain A above it and B below, and a step moves it upwards, so that B grows. From the non-polar parent, A's cations are shifted against its anions towards +x, and B's towards −x, and at a 90° wall both towards +z as well. A row is a line of atoms along x.", "steps": [{"band": 1, "cations_beside_the_oxygens_that_move": {"Hf": 7, "Zr": 1}, "barrier_upwards_and_downwards_eV": {"r²SCAN+rVV10": [0.23, 0.232], "r²SCAN": [0.246, 0.247], "PBEsol": [0.207, 0.208], "LDA": [0.167, 0.168], "HSE06": [0.224, 0.225]}}, {"band": 2, "cations_beside_the_oxygens_that_move": {"Hf": 7, "Zr": 1}, "barrier_upwards_and_downwards_eV": {"r²SCAN+rVV10": [0.231, 0.232], "r²SCAN": [0.246, 0.247], "PBEsol": [0.208, 0.208], "LDA": [0.168, 0.169], "HSE06": [0.224, 0.226]}}, {"band": 3, "cations_beside_the_oxygens_that_move": {"Hf": 7, "Zr": 1}, "barrier_upwards_and_downwards_eV": {"r²SCAN+rVV10": [0.228, 0.234], "r²SCAN": [0.244, 0.25], "PBEsol": [0.205, 0.211], "LDA": [0.165, 0.171], "HSE06": [0.223, 0.228]}}], "in_r²SCAN+rVV10": {"lattice_Å": {"a": 5.236, "b": 5.023, "c": 5.048}, "shift_between_the_domains_as_a_share_of_the_pure_host's": 1.0, "wall's_area_in_the_cell_Å2": 52.9, "pure_host's_wall_energy_mJ_per_m2": 420, "bonds_and_charges": {"about": "An ion's neighbours are the counter-ions within 1.27 times the mean of its three shortest bonds.", "in_a_single_domain": {"O": {"least_and_most_Bader_charge": [-1.37, -1.35]}, "Hf": {"ions_by_number_of_neighbours": {"7": 63}, "shortest_mean_longest_bond_Å": [2.024, 2.144, 2.232], "least_and_most_Bader_charge": [2.73, 2.73]}, "Zr": {"ions_by_number_of_neighbours": {"7": 9}, "shortest_mean_longest_bond_Å": [2.031, 2.157, 2.249], "least_and_most_Bader_charge": [2.69, 2.69]}}, "within_2.9_Å_of_the_walls": {"O": {"least_and_most_Bader_charge": [-1.39, -1.34]}, "Hf": {"ions_by_number_of_neighbours": {"7": 14}, "shortest_mean_longest_bond_Å": [2.016, 2.16, 2.407], "least_and_most_Bader_charge": [2.73, 2.74]}, "Zr": {"ions_by_number_of_neighbours": {"7": 2}, "shortest_mean_longest_bond_Å": [2.027, 2.176, 2.403], "least_and_most_Bader_charge": [2.69, 2.69]}}}}, "gap_on_the_k-mesh,_which_misses_Γ,_in_a_single_domain_and_with_the_walls_eV": {"r²SCAN+rVV10": [4.96, 4.77], "HSE06": [6.09, 5.9]}, "structure_in_r²SCAN+rVV10": {"about": "The atoms within 2.9 Å of the plane where the domains were joined, in Å.", "cell": [[5.048, 5.236, 0.0], [-5.048, 5.236, 0.0], [-0.006, -0.014, 45.392]], "atoms": ["O 1.724 1.851 -2.825", "O -0.811 5.998 -2.835", "O 1.815 4.493 -2.238", "O 4.329 3.340 -2.237", "O 1.707 7.071 -2.803", "O -0.800 0.760 -2.822", "O -3.245 4.500 -2.246", "O -0.726 3.341 -2.243", "Hf 0.085 -0.092 -1.217", "Hf 2.606 2.705 -1.213", "Zr 0.089 5.166 -1.220", "Hf -2.434 2.711 -1.219", "O 1.269 1.146 -0.002", "O -1.259 6.712 0.011", "O 1.279 3.684 0.010", "O 3.799 4.169 0.001", "O 1.270 6.393 0.035", "O -1.254 1.469 -0.001", "O -3.773 3.688 -0.003", "O -1.250 4.170 0.004", "Hf -0.071 2.710 1.215", "Hf -2.594 5.144 1.219", "Hf -0.054 7.942 1.216", "Hf 2.459 5.139 1.222", "O 0.791 1.847 2.824", "O -1.717 5.983 2.829", "O 0.741 4.499 2.254", "O 3.266 3.340 2.235", "O 0.794 7.095 2.842", "O -1.729 0.753 2.840", "O -4.316 4.505 2.242", "O -1.796 3.338 2.238"]}, "run_times": ["r²SCAN+rVV10 relaxation of the unit cell, with starts or steps proposed by the learned potential PET-MAD, and its Berry phases (12 atoms): 73 s on 8 vCPUs (AMD EPYC).", "r²SCAN+rVV10 relaxations and elastic bands of a clean wall in the DFT code, with starts or steps proposed by the learned potential PET-MAD (108 atoms): 2,751 s on 8 vCPUs (AMD EPYC).", "r²SCAN+rVV10 single points, with a search for lower electronic states (108 atoms): 905 s on 8 vCPUs (AMD EPYC).", "r²SCAN+rVV10 relaxations of the alloy's two single domains, in the DFT code, with starts or steps proposed by the learned potential PET-MAD (216 atoms): 403 s on 16 vCPUs (AMD EPYC).", "r²SCAN+rVV10 relaxations of the alloy with the wall at one place, in the DFT code, with starts or steps proposed by the learned potential PET-MAD, 5 runs (216 atoms): 241 to 390 s each on 16 vCPUs (AMD EPYC).", "r²SCAN+rVV10 elastic bands of one step of the wall, in the DFT code, with starts or steps proposed by the learned potential PET-MAD, 3 runs (216 atoms): 1,432 to 1,906 s each on 16 vCPUs (AMD EPYC).", "r²SCAN+rVV10 single points, with a search for lower electronic states (216 atoms): 2,916 s on 16 vCPUs (AMD EPYC).", "r²SCAN relaxation of the unit cell, with starts or steps proposed by the learned potential PET-MAD, and its Berry phases (12 atoms): 61 s on 8 vCPUs (AMD EPYC).", "r²SCAN single points, with a search for lower electronic states (216 atoms): 2,872 s on 16 vCPUs (AMD EPYC).", "PBEsol relaxation of the unit cell, with starts or steps proposed by the learned potential PET-MAD, and its Berry phases (12 atoms): 63 s on 8 vCPUs (AMD EPYC).", "PBEsol single points, with a search for lower electronic states (216 atoms): 768 s on 16 vCPUs (AMD EPYC).", "LDA relaxation of the unit cell, with starts or steps proposed by the learned potential PET-MAD, and its Berry phases (12 atoms): 55 s on 8 vCPUs (AMD EPYC).", "LDA single points, with a search for lower electronic states (216 atoms): 553 s on 16 vCPUs (AMD EPYC).", "HSE06 relaxation of the unit cell, with starts or steps proposed by the learned potential PET-MAD (12 atoms): 63 s on 8 vCPUs (AMD EPYC).", "HSE06 single points, with a search for lower electronic states (216 atoms): 316 s on one H200."]}